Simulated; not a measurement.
{"formula": "Pr2ThS5", "space_group": "Pnma", "property": "lattice thermal conductivity", "of": {"temperature_K": 300}, "method": {"name": "the phonons' Boltzmann equation with three-phonon, four-phonon and isotope scattering, and wave-like tunnelling between branches, on forces from r²SCAN", "program": "Our DFT code, phono3py 4.13 and FourPhonon 1.3, with our own scripts for the force constants", "known_error": "In our test of r²SCAN near 300 K on 44 crystals that are bonded in three dimensions, it lay typically 13% above single crystals' measured values and 50% above polycrystals', and one in ten was off by a factor of 2."}, "notes": ["The crystal is taken as perfectly ordered, and any mixing of its elements on one kind of site, as in a solid solution, would usually lower the conductivity, and greatly if their masses differ widely.", "The conductivity is a mean over directions, for the perfect lattice as it is at 0 K, whether or not that survives to this temperature.", "The force constants were fitted to the forces in 46 randomly displaced supercells, with Born charges found by perturbation theory in our DFT code with r²SCAN.", "The strongest bonds set the cubic forces' share, which says little of a loosely held atom.", "The carriers' medians are weighted by the heat that each mode carries, and that of the free path needn't be the product of the other two. These medians follow whichever modes still carry the heat, so more scattering can raise them.", "Branches are counted from the lowest at each wavevector.", "The phonons' mesh has 175 wavevectors, and a listed mode's share of the heat is that of all its equivalent wavevectors together. The modes nearest Γ also stand for the longer waves that the mesh misses, so their shares, and those of the lowest frequencies, depend on the mesh.", "Tunnelling between branches is in the conductivity, and is left out of the shares of the heat and of the medians.", "The 4f levels of Pr, which scatter phonons and hold heat in a real crystal, are left out.", "Wavevectors q are in the reciprocal axes of the conventional cell.", "The vibrations are calculated without spin–orbit coupling, which can shift them with such heavy atoms.", "Our tests of these vibrations against measurement had no crystal with a partly filled 4f shell in the core.", "The remaining notes are on the crystal's structure and ground state.", "Pr is calculated as trivalent, with its 4f electrons held in the core, so their moment and levels are left out. Its PAW file is pslibrary's, regenerated with an added f projector that was set by agreement with VASP.", "The gap in r²SCAN is typically 20 to 30% too narrow, by our tests.", "The ground state's values with spin–orbit coupling are our DFT code's without it, plus the changes that VASP finds in r²SCAN, since our DFT code can't add it with our PAW files that hold 4f electrons in the core."], "structure": {"cell": {"a": 12.16, "b": 8.294, "c": 7.618}, "sites": [["Pr", "8d", 0.1777, 0.0001, 0.0191], ["Th", "4c", 0.4913, 0.25, 0.0741], ["S", "4c", 0.2157, 0.25, 0.3005], ["S", "4c", 0.3138, 0.25, 0.8279], ["S", "4c", 0.4985, 0.25, 0.4566], ["S", "8d", 0.0996, 0.0415, 0.661]], "relaxed_in": "r²SCAN", "starting_structure": "a calculated one from the Materials Project"}, "values": {"conductivity_W_per_m_K": 2.4, "conductivity_by_axis_W_per_m_K": {"a": 2.1, "b": 2.7, "c": 2.4}, "isotopically_pure_conductivity_W_per_m_K": 2.4, "conductivity_in_100_nm_grains_W_per_m_K": 1.6, "conductivity_by_axis_within_one_100_nm_grain_W_per_m_K": {"a": 1.4, "b": 1.9, "c": 1.7}, "frequency_below_which_heat_is_carried_in_100_nm_grains_cm-1": {"50%": 48, "90%": 122}, "percent_of_heat_by_the_lowest_three_branches_in_100_nm_grains": 61, "lattice_thermal_diffusivity_mm2_per_s": 1.5, "isochoric_heat_capacity_MJ_per_m3_K": 1.6, "heat_carriers": {"median_free_path_nm": 44, "median_speed_km_per_s": 2.3, "median_lifetime_ps": 15, "percent_of_heat_capacity_that_carries_half_the_heat": 0.52}, "frequency_below_which_heat_is_carried_cm-1": {"50%": 40, "90%": 98}, "percent_of_heat_by_frequency_cm-1": {"0 to 20": 8, "20 to 40": 44, "40 to 60": 27, "60 to 80": 5, "80 to 100": 6, "100 to 120": 3, "120 to 140": 2, "over 140": 4}, "percent_of_heat_by_branch": {"1": 26, "2": 23, "3": 25, "4": 3, "5": 4, "6": 0, "7 to 96": 20}, "modes_that_carry_the_most_heat": [{"branch": 3, "at": "q = (0, 1/5, 0)", "equivalent_wavevectors": 2, "frequency_cm-1": 40, "speed_km_per_s": 4.7, "lifetime_ps": 35, "percent_of_heat": 5.2}, {"branch": 3, "at": "q = (1/5, 0, 0)", "equivalent_wavevectors": 2, "frequency_cm-1": 23, "speed_km_per_s": 4.0, "lifetime_ps": 53, "percent_of_heat": 3.5}, {"branch": 3, "at": "q = (0, 0, 1/7)", "equivalent_wavevectors": 2, "frequency_cm-1": 29, "speed_km_per_s": 4.5, "lifetime_ps": 33, "percent_of_heat": 3.3}, {"branch": 3, "at": "q = (1/5, 1/5, 0)", "equivalent_wavevectors": 4, "frequency_cm-1": 46, "speed_km_per_s": 4.4, "lifetime_ps": 16, "percent_of_heat": 3.1}, {"branch": 3, "at": "q = (1/5, 0, 1/7)", "equivalent_wavevectors": 4, "frequency_cm-1": 37, "speed_km_per_s": 4.0, "lifetime_ps": 22, "percent_of_heat": 3.0}, {"branch": 2, "at": "q = (1/5, 1/5, 1/7)", "equivalent_wavevectors": 8, "frequency_cm-1": 30, "speed_km_per_s": 2.4, "lifetime_ps": 29, "percent_of_heat": 2.9}, {"branch": 2, "at": "q = (0, 1/5, 1/7)", "equivalent_wavevectors": 4, "frequency_cm-1": 27, "speed_km_per_s": 2.5, "lifetime_ps": 41, "percent_of_heat": 2.6}, {"branch": 1, "at": "q = (0, 0, 1/7)", "equivalent_wavevectors": 2, "frequency_cm-1": 16, "speed_km_per_s": 2.5, "lifetime_ps": 76, "percent_of_heat": 2.4}], "heat_capacity_weighted_anharmonic_linewidth_percent_of_frequency": 2.2, "cubic_forces_at_classical_thermal_displacements_percent_of_harmonic": 16, "four_phonon_percent_of_heat_carrying_phonons_scattering": 4, "tunnelling_percent_of_conductivity": 10}, "ground_state": {"method": "r²SCAN", "program": "our DFT code", "energy_above_hull_meV_per_atom": 0, "magnetic_order_without_4f_moments": "none"}, "notes_on_the_results": {"notes": ["The conductivity would be 3% higher without four-phonon scattering, and unchanged in the relaxation-time approximation.", "Our own correction for the longest sound waves, which phono3py's mesh samples poorly, gives 16% of the conductivity.", "The grains' walls are taken to scatter every phonon. The conductivity in grains includes 0.25 W/(m K) of tunnelling, which was calculated again with the walls' scattering added to the modes' widths. The values by axis within one grain include tunnelling.", "Tunnelling isn't calculated again for the mean values without four-phonon scattering and with one isotope of each element, but is held at 0.25 W/(m K).", "By the fitted force constants, the lowest optical mode at Γ is 59 cm⁻¹, moving the atoms mostly along b, with 45% of its kinetic energy on Pr, 40% on Th and 15% on S; and the lowest mode of the waves that double the cell, at q = (1/2, 0, 0), is 34 cm⁻¹, moving the atoms mostly along c, with 45% of its kinetic energy on Pr, 35% on Th and 21% on S. Under 40 cm⁻¹ the fit can be off by tens of cm⁻¹, and can hide a weak instability. A mode can be low because its atoms are heavy, so these shares needn't show which atom is held most loosely.", "A separate calculation of its harmonic spectrum, by frozen waves, found no imaginary mode at its own wavevectors."]}, "run_times": {"this_property": ["Drawing of randomly displaced supercells: 2 s on 4 vCPUs (AMD EPYC).", "Our DFT code, r²SCAN single point, 50 runs: from 21 s (96 atoms, 4 k-points) to 3.4 min (160 atoms, 2×2×2 k-mesh) on 16 vCPUs, summing to 45 min.", "Our DFT code, r²SCAN DFPT permittivity and Born charges with their ground state (32 atoms, 24 k-points, 144-point k-mesh for the field's response in a reduced basis): 8.3 min on 16 vCPUs (Intel Xeon).", "phono3py and FourPhonon, phonon Boltzmann transport with three-phonon scattering and randomly sampled four-phonon processes, after a fit of force constants to given forces (32 atoms, 175 three-phonon q-points): 6.5 min on 16 vCPUs (AMD EPYC).", "Together these used 16 vCPU-hours."]}}